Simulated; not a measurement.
{"formula": "Mg2B24C", "space_group": "P-4n2", "property": "thermal expansion", "method": {"name": "the quasi-harmonic approximation to first order (Grüneisen's relation), by finite displacements in r²SCAN", "program": "The DFT code for the forces and stresses, with our own scripts for the phonons and their sums", "known_error": "In our test of r²SCAN on 31 insulators without moments, mostly simple and all bonded in three dimensions, the mean coefficient near 300 K was typically 9% from the measured one, and nine in ten were within 20%, while the seven whose axes were compared, all uniaxial, were typically 1 × 10⁻⁶/K off along an axis and 4 at worst, which a crystal that expands more may exceed."}, "notes": ["The phonons are frozen waves at 2 special wavevectors, in supercells of up to 108 atoms, with the crystal pulled and pushed by up to 0.8%.", "The modes and the stiffness are kept as at 0 K, so above 300 K a real crystal's coefficient usually rises further than these do.", "The full quasi-harmonic approximation, which lets the crystal soften as it swells and here, as a simplification, takes each frequency as a straight line in the strain, tends to overshoot in insulators.", "In our test, a finer set of wavevectors typically moved the Grüneisen parameter of a group of modes by under 0.1, but by up to 0.4, and its mean frequency by up to 6%.", "The listed modes are at the volume of 0 K, and their Grüneisen parameters are for pressure from all sides. A single mode's is less sure than a group's, above all at a low frequency.", "Left out are defects, melting and other changes of phase, and any anharmonicity beyond the modes' shift with strain.", "A mean coefficient is over the directions, and at one temperature unless a range is named. The bulk moduli are Reuss's bound. Those at 0 and 300 K are the static lattice's at those temperatures' volumes, so they have only the softening that comes from swelling. The modes are grouped by frequency, and their Grüneisen parameters are weighted by heat capacity. Those, the thermal pressures and any compliances are at the volume of 0 K with zero-point motion, and the mean coefficient is the thermal pressure over three times the modulus there.", "The remaining notes are on the crystal's structure and ground state.", "The gap in r²SCAN is typically 20 to 30% too narrow, by our tests."], "structure": {"cell": {"a": 8.947, "c": 5.077}, "sites": [["Mg", "2a", 0, 0, 0], ["Mg", "2c", 0, 0.5, 0.25], ["B", "8i", 0.0778, 0.2407, 0.9153], ["B", "8i", 0.0797, 0.3252, 0.5985], ["B", "8i", 0.0926, 0.7692, 0.0874], ["B", "8i", 0.0985, 0.6938, 0.4164], ["B", "8i", 0.116, 0.1283, 0.6245], ["B", "8i", 0.2354, 0.2514, 0.4149], ["C", "2b", 0, 0, 0.5]], "relaxed_in": "r²SCAN", "starting_structure": "a calculated one from the Materials Project"}, "values": {"mean_linear_expansion_at_300_K_1e-6_per_K": 4.1, "expansion_by_axis_at_300_K_1e-6_per_K": {"a": 3.5, "b": 3.5, "c": 5.2}, "thermal_pressure_by_axis_at_300_K_MPa_per_K": {"a": 2.3, "b": 2.3, "c": 3.0}, "compliances_at_0_K_per_TPa": {"S11 + S12": 1.76, "S13": -0.19, "S33": 2.06}, "mean_linear_expansion_by_temperature_1e-6_per_K": {"100 K": 0.6, "200 K": 2.2, "300 K": 4.1, "400 K": 5.5, "500 K": 6.4, "700 K": 7.4, "1000 K": 8.1, "1300 K": 8.4}, "mean_linear_expansion_from_300_to_1000_K_1e-6_per_K": 6.9, "fully_quasi_harmonic_expansion_at_300_K_1e-6_per_K": 4.1, "mean_gruneisen_parameter_at_300_K": 1.0, "mean_frequency_by_third_of_the_modes_cm-1": {"lowest": 412, "middle": 696, "highest": 924}, "gruneisen_parameter_by_third_of_the_modes": {"lowest": 1.0, "middle": 1.0, "highest": 1.1}, "part_of_mean_expansion_by_third_of_the_modes_1e-6_per_K": {"lowest": 2.1, "middle": 1.2, "highest": 0.8}, "thermal_pressure_at_300_K_MPa_per_K": 2.5, "zero_point_swelling_percent_of_volume": 1.3, "volume_at_300_K_Å3_per_atom": 7.63, "density_at_300_K_g_per_cm3": 2.58, "static_bulk_modulus_GPa": 215, "bulk_modulus_at_0_K_GPa": 207, "bulk_modulus_at_300_K_GPa": 206, "heat_capacity_at_constant_pressure_at_300_K_J_per_K_mol_atoms": 11.6, "specific_heat_at_300_K_J_per_g_K": 0.98, "calculated_wavevectors": [{"at": "X", "percent_of_zone": 50.0, "modes_as_cm-1_and_gruneisen_parameter": [[127, 0.9], [127, 0.9], [136, 1.6], [136, 1.6], [171, 1.28], [171, 1.28], [196, 1.35], [196, 1.35], [212, 1.34], [212, 1.34], [266, 1.37], [266, 1.37], [298, 0.91], [298, 0.91], [332, 0.98], [332, 0.98], [349, 1.18], [349, 1.18], [369, 0.99], [369, 0.99], [385, 1.03], [385, 1.03], [410, 0.66], [410, 0.66], [426, 1.11], [426, 1.11], [453, 0.86], [453, 0.86], [473, 0.95], [473, 0.95], [475, 0.65], [475, 0.65], [490, 0.78], [490, 0.78], [496, 0.89], [496, 0.89], [514, 0.84], [514, 0.84], [528, 1.0], [528, 1.0], [537, 0.77], [537, 0.77], [545, 0.88], [545, 0.88], [548, 0.9], [548, 0.9], [561, 0.81], [561, 0.81], [570, 1.05], [570, 1.05], [572, 0.99], [572, 0.99], [581, 0.92], [581, 0.92], [590, 1.03], [590, 1.03], [593, 0.93], [593, 0.93], [600, 0.9], [600, 0.9], [606, 0.87], [606, 0.87], [616, 0.88], [616, 0.88], [621, 0.93], [621, 0.93], [628, 1.02], [628, 1.02], [643, 0.82], [643, 0.82], [648, 0.9], [648, 0.9], [674, 1.04], [674, 1.04], [678, 1.04], [678, 1.04], [686, 0.98], [686, 0.98], [695, 1.03], [695, 1.03], [703, 1.06], [703, 1.06], [722, 1.01], [722, 1.01], [724, 1.1], [724, 1.1], [735, 1.11], [735, 1.11], [737, 1.03], [737, 1.03], [743, 1.11], [743, 1.11], [752, 1.05], [752, 1.05], [757, 1.01], [757, 1.01], [766, 1.15], [766, 1.15], [769, 1.11], [769, 1.11], [771, 0.96], [771, 0.96], [781, 0.89], [781, 0.89], [783, 0.92], [783, 0.92], [786, 0.91], [786, 0.91], [800, 0.99], [800, 0.99], [809, 0.98], [809, 0.98], [818, 0.88], [818, 0.88], [821, 1.07], [821, 1.07], [836, 1.08], [836, 1.08], [840, 1.14], [840, 1.14], [857, 1.04], [857, 1.04], [869, 0.97], [869, 0.97], [879, 1.01], [879, 1.01], [880, 0.95], [880, 0.95], [883, 1.07], [883, 1.07], [899, 1.02], [899, 1.02], [903, 1.04], [903, 1.04], [908, 1.07], [908, 1.07], [918, 1.12], [918, 1.12], [928, 1.19], [928, 1.19], [934, 1.22], [934, 1.22], [958, 1.11], [958, 1.11], [969, 1.08], [969, 1.08], [987, 1.15], [987, 1.15], [999, 1.09], [999, 1.09], [1003, 1.17], [1003, 1.17], [1007, 1.15], [1007, 1.15], [1014, 1.1], [1014, 1.1], [1023, 1.05], [1023, 1.05], [1098, 1.16], [1098, 1.16], [1103, 1.16], [1103, 1.16]]}, {"at": "R", "percent_of_zone": 50.0, "modes_as_cm-1_and_gruneisen_parameter": [[118, 0.9], [118, 0.9], [179, 1.79], [179, 1.79], [206, 1.51], [206, 1.51], [290, 0.84], [290, 0.84], [293, 0.96], [293, 0.96], [302, 1.05], [302, 1.05], [320, 0.84], [320, 0.84], [352, 0.61], [352, 0.61], [365, 0.75], [365, 0.75], [383, 0.67], [383, 0.67], [394, 0.9], [394, 0.9], [407, 0.75], [407, 0.75], [416, 0.82], [416, 0.82], [422, 0.77], [422, 0.77], [434, 0.93], [434, 0.93], [446, 0.93], [446, 0.93], [469, 0.75], [469, 0.75], [478, 0.77], [478, 0.77], [493, 0.92], [493, 0.92], [514, 0.94], [514, 0.94], [531, 0.96], [531, 0.96], [534, 1.09], [534, 1.09], [548, 0.85], [548, 0.85], [568, 0.93], [568, 0.93], [573, 0.9], [573, 0.9], [580, 0.9], [580, 0.9], [587, 0.86], [587, 0.86], [592, 1.0], [592, 1.0], [598, 1.03], [598, 1.03], [608, 0.97], [608, 0.97], [617, 0.94], [617, 0.94], [624, 1.03], [624, 1.03], [630, 0.97], [630, 0.97], [636, 0.99], [636, 0.99], [642, 1.01], [642, 1.01], [648, 1.06], [648, 1.06], [658, 0.95], [658, 0.95], [666, 1.08], [666, 1.08], [688, 0.99], [688, 0.99], [692, 1.08], [692, 1.08], [702, 0.97], [702, 0.97], [705, 1.07], [705, 1.07], [724, 1.08], [724, 1.08], [729, 1.11], [729, 1.11], [738, 1.0], [738, 1.0], [746, 1.1], [746, 1.1], [748, 1.02], [748, 1.02], [753, 0.98], [753, 0.98], [761, 1.1], [761, 1.1], [764, 0.94], [764, 0.94], [772, 0.97], [772, 0.97], [781, 0.94], [781, 0.94], [786, 1.03], [786, 1.03], [795, 0.9], [795, 0.9], [801, 0.92], [801, 0.92], [803, 0.98], [803, 0.98], [817, 1.06], [817, 1.06], [831, 1.04], [831, 1.04], [843, 1.07], [843, 1.07], [846, 1.01], [846, 1.01], [854, 1.09], [854, 1.09], [868, 1.03], [868, 1.03], [872, 1.0], [872, 1.0], [876, 1.02], [876, 1.02], [891, 0.99], [891, 0.99], [893, 0.99], [893, 0.99], [906, 1.01], [906, 1.01], [914, 1.07], [914, 1.07], [922, 1.12], [922, 1.12], [932, 1.25], [932, 1.25], [939, 1.24], [939, 1.24], [967, 0.99], [967, 0.99], [986, 1.17], [986, 1.17], [988, 1.11], [988, 1.11], [989, 1.07], [989, 1.07], [994, 0.99], [994, 0.99], [1004, 1.18], [1004, 1.18], [1005, 1.16], [1005, 1.16], [1009, 1.19], [1009, 1.19], [1111, 1.13], [1111, 1.13], [1112, 1.13], [1112, 1.13]]}]}, "ground_state": {"method": "r²SCAN", "program": "dft", "energy_above_hull_meV_per_atom": 0, "magnetic_order": "none"}, "notes_on_the_results": {"notes": ["The wavevectors were chosen by the learned potentials PET-OMAD and PET-MAD, which give 4.2 and 3.3 × 10⁻⁶/K for the mean coefficient at 300 K, on structures that the potentials relaxed and DFT didn't. To judge by them, this set may miss the mean coefficient by 0.1 × 10⁻⁶/K, and an axis by 0.6.", "No mode at these wavevectors has a negative Grüneisen parameter.", "In DFT the crystal has no imaginary mode at the wavevectors that were calculated for these numbers, near the volume that zero-point motion gives it. It is stable throughout the zone in the learned potentials PET-OMAD, PET-MAD and PET-OMat, on structures that the potentials relaxed and DFT didn't.", "A separate calculation of its harmonic spectrum, by frozen waves, found no imaginary mode at its own wavevectors."]}, "run_times": {"this_property": ["The learned potential PET-OMAD, relaxation, and quasi-harmonic phonons in supercells (54-atom unit cell): 9.6 min on 16 vCPUs (AMD EPYC).", "The learned potential PET-MAD, relaxation, and quasi-harmonic phonons in supercells (54-atom unit cell): 11 min on 16 vCPUs (AMD EPYC).", "The learned potential PET-OMat, relaxation, and quasi-harmonic phonons in supercells (54-atom unit cell): 11 min on 16 vCPUs (AMD EPYC).", "r²SCAN single point, 46 runs (54 atoms, 54 k-points): 22 to 70 s each on 4 vCPUs, summing to 28 min.", "r²SCAN single point, 328 runs (108 atoms): from 15 s (24 k-points) to 1.9 min (3×3×3 k-mesh) on 16 vCPUs, summing to 4.1 h.", "Together these used 76 vCPU-hours."]}}